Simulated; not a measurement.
{"formula": "Ta2Co5ZnB2", "space_group": "P4/mbm", "property": "Bader charges", "method": {"name": "r²SCAN, with Bader's analysis of the density", "program": "our DFT code", "known_error": "In our tests on over 100 crystals, our DFT code's and VASP's mean charges of an element differed by 0.01 e in the median, and by about 0.3 e at most, in perchlorates, where our DFT code's match a calculation with all the electrons."}, "notes": ["A Bader charge is not an oxidation state: in a salt it's usually smaller, and in an alloy it also counts how the atoms share the space.", "Our own script averages the atoms' charges, and gives any maximum of the density on a bond between two like atoms of a non-metal or metalloid to those atoms.", "Electrons between the atoms, as in an electride, count as an atom's unless the density has a maximum there.", "The values leave out spin–orbit coupling.", "The remaining notes are on the crystal's structure and ground state.", "r²SCAN puts the magnetic metals Cr, Fe and Co too low in energy beside many of their compounds, so one that has been made can seem unstable, most of all where that element is among its competing phases.", "r²SCAN can give a metal moments that are too large, or that the real one lacks, and can choose the wrong order."], "values": {"mean_charges_e": {"Ta": 1.34, "Co": -0.3, "Zn": 0.08, "B": -0.62}, "mean_basin_volumes_Å3": {"Ta": 12.8, "Co": 11.2, "Zn": 11.6, "B": 7.8}}, "structure": {"cell": {"a": 8.617, "c": 2.926}, "sites": [["Ta", "4g", 0.1765, 0.6765, 0], ["Co", "2c", 0, 0.5, 0.5], ["Co", "8j", 0.0687, 0.2207, 0.5], ["Zn", "2a", 0, 0, 0], ["B", "4g", 0.379, 0.879, 0]], "relaxed_in": "r²SCAN", "starting_structure": "a calculated one from the Alexandria database"}, "ground_state": {"method": "r²SCAN", "program": "our DFT code", "energy_above_hull_meV_per_atom": 43, "magnetic_order": "antiferromagnetic"}, "run_times": {"this_property": ["Our DFT code, r²SCAN single point with Bader charges (40 atoms, 192 k-points, spin-polarised): 5.8 min on 16 vCPUs (Intel Xeon)."]}}